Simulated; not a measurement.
{"formula": "BaAlF5", "space_group": "P2_12_12_1", "property": "spin–orbit splittings at the band edges", "method": {"name": "r²SCAN with spin–orbit coupling", "program": "dft", "known_error": "In our tests on 11 semiconductors with no atom heavier than tellurium, r²SCAN's split-off energies were typically 5% under the measured ones (in Carrier and Wei, arXiv:cond-mat/0403409), while its gaps are usually too narrow, and its spin splittings have had only one test against measurement (Sakano et al., arXiv:1205.3005)."}, "notes": ["The bands, and so the gap, were made self-consistent with spin–orbit coupling, with no atom moved.", "The remaining notes are on the crystal's structure and ground state.", "The gap of a halide in r²SCAN is typically 25 to 35% too narrow, by our tests."], "values": {"r²SCAN_gap_without_the_coupling_eV": 8.7, "r²SCAN_gap_with_the_coupling_eV": 8.7, "valence_top_at": "Γ", "conduction_bottom_at": "Γ", "valence_spin_splitting_meV": 1, "valence_spin_splitting_coefficient_α_eV_Å": "under 0.05", "conduction_spin_splitting_meV": 0, "conduction_spin_splitting_coefficient_α_eV_Å": "under 0.05"}, "structure": {"cell": {"a": 4.87, "b": 5.624, "c": 13.693}, "sites": [["Ba", "4a", 0.2275, 0.1595, 0.3421], ["Al", "4a", 0.1784, 0.1493, 0.084], ["F", "4a", 0.0262, 0.8449, 0.4989], ["F", "4a", 0.0491, 0.9003, 0.0194], ["F", "4a", 0.1082, 0.6496, 0.332], ["F", "4a", 0.1512, 0.0491, 0.6669], ["F", "4a", 0.2006, 0.5959, 0.6485]], "relaxed_in": "r²SCAN", "starting_structure": "a measured one from the Crystallography Open Database"}, "ground_state": {"method": "r²SCAN", "program": "dft", "energy_above_hull_meV_per_atom": 0, "magnetic_order": "none"}, "notes_on_the_results": {"notes": ["Without the coupling, neither edge is a threefold level that lies clear of the other bands, so no split-off energy is given.", "Spins at the valence edge: the band's two branches lie within 1 meV of each other. Near Γ they have no splitting that is linear in k, or one with a coefficient under 0.05 eV Å.", "Spins at the conduction edge: the band's two branches lie within 1 meV of each other. Near Γ they have no splitting that is linear in k, or one with a coefficient under 0.05 eV Å."]}, "run_times": {"this_property": ["r²SCAN+SOC single point with band energies (28 atoms, 24 k-points, with a search for the band edges over many further k-points): 8.8 min on 16 vCPUs (AMD EPYC)."]}}